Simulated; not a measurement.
{"formula": "Mg3Au3Ga2", "space_group": "C2/m", "property": "relaxed structure and formation energy", "method": {"name": "r²SCAN", "program": "dft", "known_error": "On alloys and other crystals with few anions or none in our tests, it missed measured formation enthalpies by 0.05 eV per atom and volumes by 1.5% on average. Its competing phases and elements may have used any of our builds. Put on one zero, their energies agreed within 0.13 meV per atom in nine of ten, but about one magnetic run in fifty ended in another state."}, "notes": ["A learned potential took the relaxation's first steps, and DFT finished it. No distortion of lower symmetry was looked for, except any that an order of spins or orbitals brings, so the crystal may be unstable against one.", "The values with spin–orbit coupling rest on a further run, with no atom moved. All the others leave it out.", "The hull is built from a list of measured and predicted phases of these elements, in the same method. Most of those were relaxed by a learned potential and then loosely by DFT, which in a few left the potential's cell as it was.", "In our tests the cohesive energies of 22 transition metals missed by 0.4 eV per atom on average, and a compound carries its elements' errors in proportion.", "The states at the Fermi level are averaged over about 0.1 eV.", "A label such as Mg1 counts that element's sites, in the structure's order.", "The formation energy is relative to hcp Mg, fcc Au and α-Ga.", "Our list of phases has no other structure of this formula, so none was compared."], "values": {"formation_energy_eV_per_atom": -0.405, "energy_above_hull_meV_per_atom": 82, "cohesive_energy_eV_per_atom": 3.04, "band_gap_eV": 0.0, "states_at_fermi_level_per_eV_per_atom": 0.32, "unenhanced_sommerfeld_coefficient_mJ_per_K2_per_mol_of_atoms": 0.74, "density_g_per_cm3": 9.45, "volume_Å3_per_atom": 17.64, "magnetic_order": "none", "formation_energy_with_spin_orbit_eV_per_atom": -0.414, "band_gap_with_spin_orbit_eV": 0.0, "states_at_fermi_level_with_spin_orbit_per_eV_per_atom": 0.31, "dimensions_of_bonding": 3, "is_polar": false, "nearest_neighbours_Å": {"Au–Ga": 2.69, "Mg–Au": 2.75}, "neighbours": {"Mg1": "8 Au (4 at 2.85 and 4 at 2.92 Å) and 6 Mg (2 at 3.15, 2 at 3.21 and 2 at 3.34 Å)", "Mg2": "6 Au (2 at 2.75, 2 at 2.81 and 2 at 2.91 Å), 3 Ga (1 at 2.78 and 2 at 3.05 Å) and 4 Mg (1 at 3.15, 1 at 3.21 and 2 at 3.34 Å)", "Au1": "8 Mg (4 at 2.75 and 4 at 2.85 Å) and 6 Au (2 at 3.31 and 4 at 3.34 Å)", "Au2": "3 Ga (1 at 2.69 and 2 at 2.83 Å), 6 Mg (2 at 2.81, 2 at 2.91 and 2 at 2.92 Å) and 4 Au (1 at 3.31 and 3 at 3.34 Å)", "Ga": "3 Au (1 at 2.69 and 2 at 2.83 Å), 3 Mg (1 at 2.78 and 2 at 3.05 Å) and 4 Ga (2 at 2.82 and 2 at 2.90 Å)"}, "lowest_mixture_of_other_formulas": [{"formula": "MgAuGa", "space_group": "P-62m", "share_of_atoms": 0.75, "formation_energy_eV_per_atom": -0.447, "structure_is_from": "the Materials Project"}, {"formula": "MgAu", "space_group": "Pm-3m", "share_of_atoms": 0.25, "formation_energy_eV_per_atom": -0.61, "structure_is_from": "the Materials Project"}], "energy_above_that_mixture_meV_per_atom": 82}, "structure": {"cell": {"a": 18.306, "b": 3.344, "c": 4.625, "beta": 94.34}, "sites": [["Mg", "2a", 0, 0, 0], ["Mg", "4i", 0.1196, 0, 0.5445], ["Au", "2d", 0, 0.5, 0.5], ["Au", "4i", 0.3692, 0, 0.9651], ["Ga", "4i", 0.2471, 0, 0.2545]], "relaxed_in": "r²SCAN", "before_relaxation": {"source": "a calculated one from the Alexandria database", "space_group": "C2/m", "cell": {"a": 18.617, "b": 3.37, "c": 4.66, "beta": 94.7}, "sites": [["Mg", "2a", 0, 0, 0], ["Mg", "4i", 0.1199, 0, 0.5469], ["Au", "2d", 0, 0.5, 0.5], ["Au", "4i", 0.3705, 0, 0.9612], ["Ga", "4i", 0.2476, 0, 0.2551]]}}, "notes_on_the_results": {"notes": ["No lower state came from starting with parallel spins."]}, "run_times": {"relaxation_and_ground_state": ["The learned potential PET-MAD, first guess at the structure, which DFT may not use (8 atoms): 13 s on 4 vCPUs (Intel Xeon).", "r²SCAN single point, 2 runs (8 atoms): 11 s (288 k-points, light settings) and 15 s (64 k-points, spin-polarised) on 4 vCPUs (Intel Xeon).", "r²SCAN single point, 3 runs (8 atoms): from 6 s (288 k-points, spin-polarised, light settings) to 11 s (630 k-points) on 16 vCPUs, summing to 27 s.", "r²SCAN relaxation, 2 runs (8 atoms): 11 s (288 k-points, 7 steps) and 23 s (630 k-points, 6 steps) on 16 vCPUs.", "r²SCAN single point with band energies (8 atoms, 336 k-points, bands at 447 k-points): 16 s on 16 vCPUs (Intel Xeon).", "r²SCAN single point with density of states (8 atoms, 189 k-points, 1,512-point k-mesh for the density of states): 6 s on 16 vCPUs (AMD EPYC).", "r²SCAN+SOC single point with density of states (8 atoms, 189 k-points, 1,512-point k-mesh for the density of states): 32 s on 16 vCPUs (AMD EPYC).", "Together these used 33 vCPU-minutes."]}}